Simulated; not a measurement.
{"material": "amorphous Ta₀.₉Y₀.₁O₂.₄ on GaN", "family": "amorphous insulators on GaN and silicon carbide", "design": {"channel": "GaN", "host": "Ta", "guest": "Y", "share": 0.1, "nitrogen": 0}, "what": "one periodic stack of amorphous Ta₀.₉Y₀.₁O₂.₄ and GaN(0001), with two interfaces", "formula": "Ga120Ta27Y3H18N120O81", "method": "Quenched from the melt with the learned potential PET-MAD, and partly relaxed in r²SCAN with the channel's inner planes held. The barriers use this stack's line-up, HSE06 edges for the channel, and dielectric-dependent PBE0 edges for the vibrating glass. The channel is two mirrored halves, whose backs are capped with hydrogen and face each other across a gap.", "check_against_measurements": {"summary": "Barriers for holes were compared with 18 photoemission values from three groups, mostly of simple oxides on GaN. A change of insulator within one group's values was 0.63 eV off, against 1.03 eV for predicting no change, but among the metal oxides alone it was hardly better than predicting no change. Barriers for electrons failed the same check (1.6 eV off, no better than no change), and oxynitrides, the interface's own dipole and the other properties are unchecked.", "properties": {"barrier for holes": {"bar": "missed, with an error in a change of 0.63 eV, where 0.5 was allowed and predicting no change gives 1.03", "least_change_taken_as_resolved": "0.65 eV"}}, "failed": {"barrier for electrons": "an error in a change of 1.63 eV, against a bar of 0.50 and 1.60 for predicting no change"}}, "known_limit": "Against 12 measured cases on GaN and SiC, ten of this method's conduction edges were within about 0.8 eV, as often high as low. MgO's was about 3 eV too low, and that of an oxide of Al and Ti 1.5 eV too high. So a change in the barrier for electrons between insulators was no better than predicting none.", "caveats": ["By our own rule, a cell is partly crystallised if its cations' strongest Bragg peak is over half a perfect crystal's. Glassy ones have 0.15 to 0.4 of it, and some lie between.", "The hybrid's gaps of these glasses can miss those of real films by about 2 eV either way. Silica's is 9.9 eV against a measured 8.9 (Afanas'ev and Stesmans, 2000), and MgO's barriers on GaN are 2.3 eV for holes and 0.1 for electrons, against a measured 1.2 and 2.8 (Supardan and colleagues, 2019)."], "against_photoemission": "This very pair wasn't compared. In the check's Ta₂O₅ on GaN, the insulator's conduction edge over the channel's valence edge is 0.78 eV above one group's measured value, and the barrier for holes is 0.44 eV above one group's measured value. This design may miss by another amount.", "quench_ps": 13.8, "partly_crystallised": false, "strongest_bragg_peak_of_the_cations": 0.469, "barriers_ev": {"electrons": 1.038, "holes": 1.375}, "r2scan_gap_at_one_k_point_ev": 1.898, "largest_force_left_ev_angstrom": 0.237, "structure_from_learned_potential": {"lattice_angstrom": [[9.567, 5.524, 0.0], [-9.567, 5.524, 0.0], [0.0, 0.0, 46.453]], "sites_fractional": [["Ga", 0.0011, 0.5007, 0.6051], ["Ga", 0.1682, 0.8359, 0.6031], ["Ga", 0.0014, 0.0024, 0.6046], ["Ga", 0.1675, 0.3357, 0.6052], ["Ga", 0.3398, 0.671, 0.6047], ["Ga", 0.3345, 0.1666, 0.6032], ["Ga", 0.4996, 0.5004, 0.6035], ["Ga", 0.6704, 0.8385, 0.604], ["Ga", 0.5007, 0.0006, 0.6032], ["Ga", 0.6699, 0.3379, 0.6039], ["Ga", 0.837, 0.6697, 0.6034], ["Ga", 0.8389, 0.1694, 0.605], ["N", 0.1696, 0.6679, 0.5916], ["N", 0.3348, 0.001, 0.5893], ["N", 0.1679, 0.1675, 0.5908], ["N", 0.3354, 0.5033, 0.59], ["N", 0.5034, 0.836, 0.5895], ["N", 0.5017, 0.3342, 0.5899], ["N", 0.6681, 0.6688, 0.5912], ["N", 0.8369, 0.0029, 0.5899], ["N", 0.67, 0.1694, 0.5916], ["N", 0.8359, 0.5026, 0.5898], ["N", 0.0022, 0.837, 0.5897], ["N", 0.001, 0.3362, 0.5903], ["Ga", 0.1671, 0.6663, 0.5488], ["Ga", 0.3335, 0.0002, 0.5478], ["Ga", 0.1665, 0.1668, 0.5486], ["Ga", 0.3333, 0.5003, 0.5484], ["Ga", 0.5003, 0.8332, 0.548], ["Ga", 0.5003, 0.3334, 0.5481], ["Ga", 0.6667, 0.667, 0.5486], ["Ga", 0.834, 0.0005, 0.5483], ["Ga", 0.6676, 0.1672, 0.5488], ["Ga", 0.834, 0.5003, 0.5482], ["Ga", 0.0003, 0.8343, 0.548], ["Ga", 0.0002, 0.3338, 0.5486], ["N", 0.0, 0.5, 0.5343], ["N", 0.1667, 0.8333, 0.5343], ["N", 0.0, 0.0, 0.5343], ["N", 0.1667, 0.3333, 0.5343], ["N", 0.3333, 0.6667, 0.5343], ["N", 0.3333, 0.1667, 0.5343], ["N", 0.5, 0.5, 0.5343], ["N", 0.6667, 0.8333, 0.5343], ["N", 0.5, 0.0, 0.5343], ["N", 0.6667, 0.3333, 0.5343], ["N", 0.8333, 0.6667, 0.5343], ["N", 0.8333, 0.1667, 0.5343], ["Ga", 0.0, 0.5, 0.4922], ["Ga", 0.1667, 0.8333, 0.4922], ["Ga", 0.0, 0.0, 0.4922], ["Ga", 0.1667, 0.3333, 0.4922], ["Ga", 0.3333, 0.6667, 0.4922], ["Ga", 0.3333, 0.1667, 0.4922], ["Ga", 0.5, 0.5, 0.4922], ["Ga", 0.6667, 0.8333, 0.4922], ["Ga", 0.5, 0.0, 0.4922], ["Ga", 0.6667, 0.3333, 0.4922], ["Ga", 0.8333, 0.6667, 0.4922], ["Ga", 0.8333, 0.1667, 0.4922], ["N", 0.1667, 0.6667, 0.4784], ["N", 0.3333, 1.0, 0.4784], ["N", 0.1667, 0.1667, 0.4784], ["N", 0.3333, 0.5, 0.4784], ["N", 0.5, 0.8333, 0.4784], ["N", 0.5, 0.3333, 0.4784], ["N", 0.6667, 0.6667, 0.4784], ["N", 0.8333, 1.0, 0.4784], ["N", 0.6667, 0.1667, 0.4784], ["N", 0.8333, 0.5, 0.4784], ["N", 0.0, 0.8333, 0.4784], ["N", 1.0, 0.3333, 0.4784], ["Ga", 0.1667, 0.6667, 0.4363], ["Ga", 0.3333, 1.0, 0.4363], ["Ga", 0.1667, 0.1667, 0.4363], ["Ga", 0.3333, 0.5, 0.4363], ["Ga", 0.5, 0.8333, 0.4363], ["Ga", 0.5, 0.3333, 0.4363], ["Ga", 0.6667, 0.6667, 0.4363], ["Ga", 0.8333, 1.0, 0.4363], ["Ga", 0.6667, 0.1667, 0.4363], ["Ga", 0.8333, 0.5, 0.4363], ["Ga", 0.0, 0.8333, 0.4363], ["Ga", 1.0, 0.3333, 0.4363], ["N", 0.0, 0.5, 0.4225], ["N", 0.1667, 0.8333, 0.4225], ["N", 0.0, 0.0, 0.4225], ["N", 0.1667, 0.3333, 0.4225], ["N", 0.3333, 0.6667, 0.4225], ["N", 0.3333, 0.1667, 0.4225], ["N", 0.5, 0.5, 0.4225], ["N", 0.6667, 0.8333, 0.4225], ["N", 0.5, 0.0, 0.4225], ["N", 0.6667, 0.3333, 0.4225], ["N", 0.8333, 0.6667, 0.4225], ["N", 0.8333, 0.1667, 0.4225], ["Ga", 0.0, 0.5, 0.3804], ["Ga", 0.1667, 0.8333, 0.3804], ["Ga", 0.0, 0.0, 0.3804], ["Ga", 0.1667, 0.3333, 0.3804], ["Ga", 0.3333, 0.6667, 0.3804], ["Ga", 0.3333, 0.1667, 0.3804], ["Ga", 0.5, 0.5, 0.3804], ["Ga", 0.6667, 0.8333, 0.3804], ["Ga", 0.5, 0.0, 0.3804], ["Ga", 0.6667, 0.3333, 0.3804], ["Ga", 0.8333, 0.6667, 0.3804], ["Ga", 0.8333, 0.1667, 0.3804], ["N", 0.1667, 0.6667, 0.3666], ["N", 0.3333, 1.0, 0.3666], ["N", 0.1667, 0.1667, 0.3666], ["N", 0.3333, 0.5, 0.3666], ["N", 0.5, 0.8333, 0.3666], ["N", 0.5, 0.3333, 0.3666], ["N", 0.6667, 0.6667, 0.3666], ["N", 0.8333, 1.0, 0.3666], ["N", 0.6667, 0.1667, 0.3666], ["N", 0.8333, 0.5, 0.3666], ["N", 0.0, 0.8333, 0.3666], ["N", 1.0, 0.3333, 0.3666], ["H", 0.3333, 1.0, 0.3446], ["H", 0.1667, 0.1667, 0.3446], ["H", 0.3333, 0.5, 0.3446], ["H", 0.5, 0.8333, 0.3446], ["H", 0.6667, 0.6667, 0.3446], ["H", 0.6667, 0.1667, 0.3446], ["H", 0.8333, 0.5, 0.3446], ["H", 0.0, 0.8333, 0.3446], ["H", 1.0, 0.3333, 0.3446], ["Ga", 0.9993, 0.4988, 1.0], ["Ga", 0.1622, 0.8344, 0.0], ["Ga", 0.9942, 0.9982, 0.9991], ["Ga", 0.1644, 0.3355, 0.9996], ["Ga", 0.332, 0.6697, 0.9998], ["Ga", 0.3302, 0.1677, 0.0001], ["Ga", 0.4972, 0.5079, 0.9998], ["Ga", 0.6651, 0.8344, 0.0013], ["Ga", 0.4993, 0.0037, 0.0012], ["Ga", 0.669, 0.3373, 0.9984], ["Ga", 0.8276, 0.6689, 0.0037], ["Ga", 0.8299, 0.1681, 0.0032], ["N", 0.1643, 0.6682, 0.013], ["N", 0.3287, 0.9996, 0.0139], ["N", 0.1616, 0.166, 0.0125], ["N", 0.3285, 0.5015, 0.014], ["N", 0.4987, 0.8365, 0.0142], ["N", 0.5003, 0.3391, 0.0121], ["N", 0.6615, 0.6684, 0.0158], ["N", 0.8317, 0.0003, 0.0144], ["N", 0.6654, 0.172, 0.0147], ["N", 0.8336, 0.5022, 0.0133], ["N", 0.9981, 0.8367, 0.0147], ["N", 0.9984, 0.3335, 0.0147], ["Ga", 0.1666, 0.667, 0.0554], ["Ga", 0.3325, 0.9997, 0.0558], ["Ga", 0.1657, 0.1665, 0.0553], ["Ga", 0.3328, 0.5002, 0.0557], ["Ga", 0.4998, 0.8337, 0.0559], ["Ga", 0.5007, 0.3347, 0.055], ["Ga", 0.6653, 0.6667, 0.0569], ["Ga", 0.8335, 0.9995, 0.0562], ["Ga", 0.6663, 0.1677, 0.0563], ["Ga", 0.8333, 0.4993, 0.0557], ["Ga", 0.0006, 0.8347, 0.0562], ["Ga", 0.0006, 0.3337, 0.0563], ["N", 0.0, 0.5, 0.0697], ["N", 0.1667, 0.8333, 0.0697], ["N", 0.0, 0.0, 0.0697], ["N", 0.1667, 0.3333, 0.0697], ["N", 0.3333, 0.6667, 0.0697], ["N", 0.3333, 0.1667, 0.0697], ["N", 0.5, 0.5, 0.0697], ["N", 0.6667, 0.8333, 0.0697], ["N", 0.5, 0.0, 0.0697], ["N", 0.6667, 0.3333, 0.0697], ["N", 0.8333, 0.6667, 0.0697], ["N", 0.8333, 0.1667, 0.0697], ["Ga", 0.0, 0.5, 0.1118], ["Ga", 0.1667, 0.8333, 0.1118], ["Ga", 0.0, 0.0, 0.1118], ["Ga", 0.1667, 0.3333, 0.1118], ["Ga", 0.3333, 0.6667, 0.1118], ["Ga", 0.3333, 0.1667, 0.1118], ["Ga", 0.5, 0.5, 0.1118], ["Ga", 0.6667, 0.8333, 0.1118], ["Ga", 0.5, 0.0, 0.1118], ["Ga", 0.6667, 0.3333, 0.1118], ["Ga", 0.8333, 0.6667, 0.1118], ["Ga", 0.8333, 0.1667, 0.1118], ["N", 0.1667, 0.6667, 0.1256], ["N", 0.3333, 1.0, 0.1256], ["N", 0.1667, 0.1667, 0.1256], ["N", 0.3333, 0.5, 0.1256], ["N", 0.5, 0.8333, 0.1256], ["N", 0.5, 0.3333, 0.1256], ["N", 0.6667, 0.6667, 0.1256], ["N", 0.8333, 1.0, 0.1256], ["N", 0.6667, 0.1667, 0.1256], ["N", 0.8333, 0.5, 0.1256], ["N", 0.0, 0.8333, 0.1256], ["N", 1.0, 0.3333, 0.1256], ["Ga", 0.1667, 0.6667, 0.1677], ["Ga", 0.3333, 1.0, 0.1677], ["Ga", 0.1667, 0.1667, 0.1677], ["Ga", 0.3333, 0.5, 0.1677], ["Ga", 0.5, 0.8333, 0.1677], ["Ga", 0.5, 0.3333, 0.1677], ["Ga", 0.6667, 0.6667, 0.1677], ["Ga", 0.8333, 1.0, 0.1677], ["Ga", 0.6667, 0.1667, 0.1677], ["Ga", 0.8333, 0.5, 0.1677], ["Ga", 0.0, 0.8333, 0.1677], ["Ga", 1.0, 0.3333, 0.1677], ["N", 0.0, 0.5, 0.1815], ["N", 0.1667, 0.8333, 0.1815], ["N", 0.0, 0.0, 0.1815], ["N", 0.1667, 0.3333, 0.1815], ["N", 0.3333, 0.6667, 0.1815], ["N", 0.3333, 0.1667, 0.1815], ["N", 0.5, 0.5, 0.1815], ["N", 0.6667, 0.8333, 0.1815], ["N", 0.5, 0.0, 0.1815], ["N", 0.6667, 0.3333, 0.1815], ["N", 0.8333, 0.6667, 0.1815], ["N", 0.8333, 0.1667, 0.1815], ["Ga", 0.0, 0.5, 0.2236], ["Ga", 0.1667, 0.8333, 0.2236], ["Ga", 0.0, 0.0, 0.2236], ["Ga", 0.1667, 0.3333, 0.2236], ["Ga", 0.3333, 0.6667, 0.2236], ["Ga", 0.3333, 0.1667, 0.2236], ["Ga", 0.5, 0.5, 0.2236], ["Ga", 0.6667, 0.8333, 0.2236], ["Ga", 0.5, 0.0, 0.2236], ["Ga", 0.6667, 0.3333, 0.2236], ["Ga", 0.8333, 0.6667, 0.2236], ["Ga", 0.8333, 0.1667, 0.2236], ["N", 0.1667, 0.6667, 0.2374], ["N", 0.3333, 1.0, 0.2374], ["N", 0.1667, 0.1667, 0.2374], ["N", 0.3333, 0.5, 0.2374], ["N", 0.5, 0.8333, 0.2374], ["N", 0.5, 0.3333, 0.2374], ["N", 0.6667, 0.6667, 0.2374], ["N", 0.8333, 1.0, 0.2374], ["N", 0.6667, 0.1667, 0.2374], ["N", 0.8333, 0.5, 0.2374], ["N", 0.0, 0.8333, 0.2374], ["N", 1.0, 0.3333, 0.2374], ["H", 0.3333, 1.0, 0.2594], ["H", 0.1667, 0.1667, 0.2594], ["H", 0.3333, 0.5, 0.2594], ["H", 0.5, 0.8333, 0.2594], ["H", 0.6667, 0.6667, 0.2594], ["H", 0.6667, 0.1667, 0.2594], ["H", 0.8333, 0.5, 0.2594], ["H", 0.0, 0.8333, 0.2594], ["H", 1.0, 0.3333, 0.2594], ["O", 0.4252, 0.8077, 0.9048], ["Ta", 0.6776, 0.5154, 0.7788], ["O", 0.9744, 0.1553, 0.703], ["O", 0.0284, 0.7548, 0.8367], ["O", 0.4726, 0.1603, 0.6883], ["O", 0.9842, 0.1916, 0.9182], ["O", 0.1997, 0.19, 0.8083], ["O", 0.4725, 0.9735, 0.6424], ["O", 0.2978, 0.7176, 0.7403], ["O", 0.0473, 0.2415, 0.8588], ["O", 0.6451, 0.189, 0.9119], ["Ta", 0.2556, 0.6355, 0.7732], ["O", 0.8857, 0.3631, 0.8282], ["O", 0.161, 0.3523, 0.9603], ["O", 0.6461, 0.4515, 0.6922], ["Ta", 0.0864, 0.2978, 0.7345], ["O", 0.1664, 0.8611, 0.6428], ["O", 0.7227, 0.6438, 0.75], ["O", 0.9174, 0.6623, 0.6923], ["Ta", 0.7462, 0.0784, 0.7708], ["O", 0.8267, 0.1522, 0.9634], ["O", 0.3873, 0.8755, 0.6901], ["O", 0.6064, 0.843, 0.833], ["Ta", 0.8429, 0.0383, 0.9373], ["O", 0.3679, 0.3492, 0.6928], ["O", 0.4768, 0.402, 0.7847], ["Ta", 0.9986, 0.8346, 0.6687], ["Ta", 0.2341, 0.6831, 0.882], ["O", 0.7218, 0.1108, 0.8664], ["O", 0.455, 0.9852, 0.8556], ["Y", 0.631, 0.2432, 0.723], ["O", 0.372, 0.1047, 0.8034], ["Ta", 0.8739, 0.2047, 0.8434], ["Ta", 0.9759, 0.5716, 0.8237], ["O", 0.8887, 0.8812, 0.8444], ["Ta", 0.9565, 0.7784, 0.9403], ["O", 0.1168, 0.8242, 0.9608], ["O", 0.3587, 0.1603, 0.643], ["O", 0.1668, 0.0598, 0.8612], ["Ta", 0.0399, 0.8769, 0.8669], ["O", 0.3699, 0.313, 0.8726], ["Y", 0.7004, 0.6657, 0.7054], ["O", 0.3549, 0.7043, 0.9604], ["Ta", 0.2164, 0.253, 0.8451], ["O", 0.5339, 0.348, 0.9199], ["O", 0.6619, 0.6737, 0.8056], ["Ta", 0.4607, 0.6293, 0.8291], ["O", 0.0832, 0.5675, 0.8574], ["O", 0.9546, 0.9699, 0.9577], ["O", 0.4839, 0.4731, 0.6432], ["Ta", 0.4491, 0.9984, 0.8148], ["O", 0.8581, 0.0851, 0.8139], ["O", 0.3756, 0.6878, 0.6443], ["O", 0.9987, 0.4687, 0.9609], ["O", 0.0824, 0.614, 0.7918], ["Ta", 0.0579, 0.3887, 0.933], ["Ta", 0.7613, 0.8615, 0.8148], ["O", 0.6863, 0.9578, 0.9118], ["O", 0.7147, 0.4731, 0.8833], ["Ta", 0.8372, 0.4831, 0.6695], ["O", 0.5075, 0.0434, 0.963], ["O", 0.6855, 0.9879, 0.6894], ["O", 0.8658, 0.8702, 0.6901], ["O", 0.1668, 0.9458, 0.6908], ["O", 0.9087, 0.2263, 0.7564], ["O", 0.6741, 0.3652, 0.6439], ["Ta", 0.7584, 0.4048, 0.918], ["O", 0.8259, 0.3589, 0.6964], ["O", 0.3582, 0.687, 0.8533], ["O", 0.561, 0.5687, 0.8532], ["Ta", 0.4759, 0.1606, 0.9389], ["O", 0.5188, 0.6915, 0.6916], ["O", 0.8016, 0.5415, 0.8102], ["O", 0.6358, 0.0971, 0.8018], ["O", 0.6256, 0.0606, 0.7433], ["Ta", 0.5494, 0.0072, 0.8923], ["O", 0.5006, 0.5779, 0.9634], ["O", 0.159, 0.4413, 0.7646], ["O", 0.9025, 0.3733, 0.9079], ["Ta", 0.5349, 0.4645, 0.8874], ["O", 0.1569, 0.8028, 0.8859], ["Ta", 0.8623, 0.0439, 0.6727], ["O", 0.9508, 0.8635, 0.9038], ["O", 0.3445, 0.8287, 0.7989], ["O", 0.3966, 0.0306, 0.909], ["O", 0.1583, 0.4343, 0.7081], ["O", 0.3022, 0.4425, 0.834], ["Y", 0.3016, 0.4909, 0.6722], ["O", 0.8635, 0.6804, 0.6427], ["O", 0.6748, 0.867, 0.6433], ["O", 0.6642, 0.8544, 0.9608], ["Ta", 0.5031, 0.7143, 0.9396], ["O", 0.8945, 0.5984, 0.9255], ["O", 0.703, 0.3853, 0.7602], ["Ta", 0.337, 0.9895, 0.6698], ["O", 0.9762, 0.4985, 0.6446], ["O", 0.7546, 0.9128, 0.7741], ["Ta", 0.4814, 0.3316, 0.6675], ["O", 0.8092, 0.6977, 0.9654], ["O", 0.5159, 0.6, 0.9084], ["Ta", 0.3368, 0.2215, 0.7739], ["O", 0.3375, 0.166, 0.9609], ["O", 0.4269, 0.1789, 0.7475], ["O", 0.1926, 0.541, 0.9103], ["O", 0.9825, 0.983, 0.6453], ["O", 0.1718, 0.3449, 0.6431], ["O", 0.415, 0.635, 0.7906], ["Ta", 0.5209, 0.8366, 0.6695], ["O", 0.2005, 0.2264, 0.7491], ["O", 0.8598, 0.1593, 0.6441], ["O", 0.6797, 0.3365, 0.9581]]}, "structure_after_r2scan": {"lattice_angstrom": [[9.567, 5.524, 0.0], [-9.567, 5.524, 0.0], [0.0, 0.0, 46.453]], "sites_fractional": [["Ga", 0.9995, 0.4988, 0.6044], ["Ga", 0.1676, 0.8372, 0.6034], ["Ga", 0.9996, 0.0003, 0.6048], ["Ga", 0.1677, 0.3365, 0.6055], ["Ga", 0.337, 0.6709, 0.6046], ["Ga", 0.3348, 0.1697, 0.6033], ["Ga", 0.498, 0.5002, 0.6024], ["Ga", 0.6687, 0.8387, 0.6042], ["Ga", 0.4987, 0.0014, 0.6029], ["Ga", 0.6697, 0.3378, 0.6035], ["Ga", 0.838, 0.6689, 0.603], ["Ga", 0.8401, 0.1692, 0.6048], ["N", 0.1679, 0.6687, 0.5916], ["N", 0.3337, 0.003, 0.5894], ["N", 0.1665, 0.1673, 0.5912], ["N", 0.3341, 0.5047, 0.5897], ["N", 0.5019, 0.8363, 0.5897], ["N", 0.5018, 0.3346, 0.5894], ["N", 0.6686, 0.6698, 0.5914], ["N", 0.8354, 0.0014, 0.59], ["N", 0.6702, 0.1688, 0.5917], ["N", 0.8353, 0.5018, 0.5893], ["N", 0.0022, 0.837, 0.5895], ["N", 0.0013, 0.3349, 0.59], ["Ga", 0.1669, 0.6667, 0.5488], ["Ga", 0.3332, 0.0004, 0.5478], ["Ga", 0.1662, 0.1668, 0.5488], ["Ga", 0.3327, 0.5004, 0.5482], ["Ga", 0.5002, 0.8332, 0.5481], ["Ga", 0.5003, 0.3332, 0.5478], ["Ga", 0.6671, 0.6675, 0.5486], ["Ga", 0.8339, 0.0003, 0.5483], ["Ga", 0.6678, 0.1671, 0.5488], ["Ga", 0.8339, 0.5003, 0.5479], ["Ga", 0.0004, 0.8344, 0.548], ["Ga", 0.0004, 0.3336, 0.5485], ["N", 0.0, 0.5, 0.5343], ["N", 0.1667, 0.8333, 0.5343], ["N", 0.0, 0.0, 0.5343], ["N", 0.1667, 0.3333, 0.5343], ["N", 0.3333, 0.6667, 0.5343], ["N", 0.3333, 0.1667, 0.5343], ["N", 0.5, 0.5, 0.5343], ["N", 0.6667, 0.8333, 0.5343], ["N", 0.5, 0.0, 0.5343], ["N", 0.6667, 0.3333, 0.5343], ["N", 0.8333, 0.6667, 0.5343], ["N", 0.8333, 0.1667, 0.5343], ["Ga", 0.0, 0.5, 0.4922], ["Ga", 0.1667, 0.8333, 0.4922], ["Ga", 0.0, 0.0, 0.4922], ["Ga", 0.1667, 0.3333, 0.4922], ["Ga", 0.3333, 0.6667, 0.4922], ["Ga", 0.3333, 0.1667, 0.4922], ["Ga", 0.5, 0.5, 0.4922], ["Ga", 0.6667, 0.8333, 0.4922], ["Ga", 0.5, 0.0, 0.4922], ["Ga", 0.6667, 0.3333, 0.4922], ["Ga", 0.8333, 0.6667, 0.4922], ["Ga", 0.8333, 0.1667, 0.4922], ["N", 0.1667, 0.6667, 0.4784], ["N", 0.3333, 1.0, 0.4784], ["N", 0.1667, 0.1667, 0.4784], ["N", 0.3333, 0.5, 0.4784], ["N", 0.5, 0.8333, 0.4784], ["N", 0.5, 0.3333, 0.4784], ["N", 0.6667, 0.6667, 0.4784], ["N", 0.8333, 1.0, 0.4784], ["N", 0.6667, 0.1667, 0.4784], ["N", 0.8333, 0.5, 0.4784], ["N", 0.0, 0.8333, 0.4784], ["N", 1.0, 0.3333, 0.4784], ["Ga", 0.1667, 0.6667, 0.4363], ["Ga", 0.3333, 1.0, 0.4363], ["Ga", 0.1667, 0.1667, 0.4363], ["Ga", 0.3333, 0.5, 0.4363], ["Ga", 0.5, 0.8333, 0.4363], ["Ga", 0.5, 0.3333, 0.4363], ["Ga", 0.6667, 0.6667, 0.4363], ["Ga", 0.8333, 1.0, 0.4363], ["Ga", 0.6667, 0.1667, 0.4363], ["Ga", 0.8333, 0.5, 0.4363], ["Ga", 0.0, 0.8333, 0.4363], ["Ga", 1.0, 0.3333, 0.4363], ["N", 0.0, 0.5, 0.4225], ["N", 0.1667, 0.8333, 0.4225], ["N", 0.0, 0.0, 0.4225], ["N", 0.1667, 0.3333, 0.4225], ["N", 0.3333, 0.6667, 0.4225], ["N", 0.3333, 0.1667, 0.4225], ["N", 0.5, 0.5, 0.4225], ["N", 0.6667, 0.8333, 0.4225], ["N", 0.5, 0.0, 0.4225], ["N", 0.6667, 0.3333, 0.4225], ["N", 0.8333, 0.6667, 0.4225], ["N", 0.8333, 0.1667, 0.4225], ["Ga", 0.0, 0.5, 0.3804], ["Ga", 0.1667, 0.8333, 0.3804], ["Ga", 0.0, 0.0, 0.3804], ["Ga", 0.1667, 0.3333, 0.3804], ["Ga", 0.3333, 0.6667, 0.3804], ["Ga", 0.3333, 0.1667, 0.3804], ["Ga", 0.5, 0.5, 0.3804], ["Ga", 0.6667, 0.8333, 0.3804], ["Ga", 0.5, 0.0, 0.3804], ["Ga", 0.6667, 0.3333, 0.3804], ["Ga", 0.8333, 0.6667, 0.3804], ["Ga", 0.8333, 0.1667, 0.3804], ["N", 0.1667, 0.6667, 0.3666], ["N", 0.3333, 1.0, 0.3666], ["N", 0.1667, 0.1667, 0.3666], ["N", 0.3333, 0.5, 0.3666], ["N", 0.5, 0.8333, 0.3666], ["N", 0.5, 0.3333, 0.3666], ["N", 0.6667, 0.6667, 0.3666], ["N", 0.8333, 1.0, 0.3666], ["N", 0.6667, 0.1667, 0.3666], ["N", 0.8333, 0.5, 0.3666], ["N", 0.0, 0.8333, 0.3666], ["N", 1.0, 0.3333, 0.3666], ["H", 0.3333, 1.0, 0.3446], ["H", 0.1667, 0.1667, 0.3446], ["H", 0.3333, 0.5, 0.3446], ["H", 0.5, 0.8333, 0.3446], ["H", 0.6667, 0.6667, 0.3446], ["H", 0.6667, 0.1667, 0.3446], ["H", 0.8333, 0.5, 0.3446], ["H", 0.0, 0.8333, 0.3446], ["H", 1.0, 0.3333, 0.3446], ["Ga", 0.0007, 0.4931, 0.999], ["Ga", 0.1625, 0.8286, 0.9999], ["Ga", 0.9949, 0.9928, 0.9989], ["Ga", 0.1647, 0.3292, 0.9995], ["Ga", 0.3342, 0.6658, 0.9989], ["Ga", 0.3306, 0.1618, 0.9996], ["Ga", 0.4985, 0.5033, 0.9991], ["Ga", 0.6649, 0.8292, 0.0023], ["Ga", 0.4995, 0.9979, 0.0015], ["Ga", 0.6685, 0.3313, 0.9979], ["Ga", 0.8279, 0.6643, 0.0031], ["Ga", 0.8308, 0.1637, 0.0026], ["N", 0.1657, 0.6628, 0.0126], ["N", 0.3292, 0.9945, 0.014], ["N", 0.1628, 0.1605, 0.0126], ["N", 0.3294, 0.4972, 0.0133], ["N", 0.4984, 0.8312, 0.0145], ["N", 0.5004, 0.334, 0.0116], ["N", 0.6623, 0.6634, 0.0158], ["N", 0.833, 0.9968, 0.0145], ["N", 0.6661, 0.1672, 0.0145], ["N", 0.8344, 0.4972, 0.0126], ["N", 0.9984, 0.8317, 0.0145], ["N", 0.9992, 0.3288, 0.0146], ["Ga", 0.1668, 0.6662, 0.0552], ["Ga", 0.3324, 0.9991, 0.0558], ["Ga", 0.1659, 0.1658, 0.0552], ["Ga", 0.3329, 0.4999, 0.0554], ["Ga", 0.4994, 0.8329, 0.0561], ["Ga", 0.5006, 0.3341, 0.0548], ["Ga", 0.6655, 0.666, 0.0569], ["Ga", 0.8339, 0.9995, 0.0563], ["Ga", 0.6666, 0.1673, 0.0562], ["Ga", 0.8335, 0.4987, 0.0554], ["Ga", 0.0005, 0.8341, 0.0562], ["Ga", 0.0006, 0.3333, 0.0561], ["N", 0.0, 0.5, 0.0697], ["N", 0.1667, 0.8333, 0.0697], ["N", 0.0, 0.0, 0.0697], ["N", 0.1667, 0.3333, 0.0697], ["N", 0.3333, 0.6667, 0.0697], ["N", 0.3333, 0.1667, 0.0697], ["N", 0.5, 0.5, 0.0697], ["N", 0.6667, 0.8333, 0.0697], ["N", 0.5, 0.0, 0.0697], ["N", 0.6667, 0.3333, 0.0697], ["N", 0.8333, 0.6667, 0.0697], ["N", 0.8333, 0.1667, 0.0697], ["Ga", 0.0, 0.5, 0.1118], ["Ga", 0.1667, 0.8333, 0.1118], ["Ga", 0.0, 0.0, 0.1118], ["Ga", 0.1667, 0.3333, 0.1118], ["Ga", 0.3333, 0.6667, 0.1118], ["Ga", 0.3333, 0.1667, 0.1118], ["Ga", 0.5, 0.5, 0.1118], ["Ga", 0.6667, 0.8333, 0.1118], ["Ga", 0.5, 0.0, 0.1118], ["Ga", 0.6667, 0.3333, 0.1118], ["Ga", 0.8333, 0.6667, 0.1118], ["Ga", 0.8333, 0.1667, 0.1118], ["N", 0.1667, 0.6667, 0.1256], ["N", 0.3333, 1.0, 0.1256], ["N", 0.1667, 0.1667, 0.1256], ["N", 0.3333, 0.5, 0.1256], ["N", 0.5, 0.8333, 0.1256], ["N", 0.5, 0.3333, 0.1256], ["N", 0.6667, 0.6667, 0.1256], ["N", 0.8333, 1.0, 0.1256], ["N", 0.6667, 0.1667, 0.1256], ["N", 0.8333, 0.5, 0.1256], ["N", 0.0, 0.8333, 0.1256], ["N", 1.0, 0.3333, 0.1256], ["Ga", 0.1667, 0.6667, 0.1677], ["Ga", 0.3333, 1.0, 0.1677], ["Ga", 0.1667, 0.1667, 0.1677], ["Ga", 0.3333, 0.5, 0.1677], ["Ga", 0.5, 0.8333, 0.1677], ["Ga", 0.5, 0.3333, 0.1677], ["Ga", 0.6667, 0.6667, 0.1677], ["Ga", 0.8333, 1.0, 0.1677], ["Ga", 0.6667, 0.1667, 0.1677], ["Ga", 0.8333, 0.5, 0.1677], ["Ga", 0.0, 0.8333, 0.1677], ["Ga", 1.0, 0.3333, 0.1677], ["N", 0.0, 0.5, 0.1815], ["N", 0.1667, 0.8333, 0.1815], ["N", 0.0, 0.0, 0.1815], ["N", 0.1667, 0.3333, 0.1815], ["N", 0.3333, 0.6667, 0.1815], ["N", 0.3333, 0.1667, 0.1815], ["N", 0.5, 0.5, 0.1815], ["N", 0.6667, 0.8333, 0.1815], ["N", 0.5, 0.0, 0.1815], ["N", 0.6667, 0.3333, 0.1815], ["N", 0.8333, 0.6667, 0.1815], ["N", 0.8333, 0.1667, 0.1815], ["Ga", 0.0, 0.5, 0.2236], ["Ga", 0.1667, 0.8333, 0.2236], ["Ga", 0.0, 0.0, 0.2236], ["Ga", 0.1667, 0.3333, 0.2236], ["Ga", 0.3333, 0.6667, 0.2236], ["Ga", 0.3333, 0.1667, 0.2236], ["Ga", 0.5, 0.5, 0.2236], ["Ga", 0.6667, 0.8333, 0.2236], ["Ga", 0.5, 0.0, 0.2236], ["Ga", 0.6667, 0.3333, 0.2236], ["Ga", 0.8333, 0.6667, 0.2236], ["Ga", 0.8333, 0.1667, 0.2236], ["N", 0.1667, 0.6667, 0.2374], ["N", 0.3333, 1.0, 0.2374], ["N", 0.1667, 0.1667, 0.2374], ["N", 0.3333, 0.5, 0.2374], ["N", 0.5, 0.8333, 0.2374], ["N", 0.5, 0.3333, 0.2374], ["N", 0.6667, 0.6667, 0.2374], ["N", 0.8333, 1.0, 0.2374], ["N", 0.6667, 0.1667, 0.2374], ["N", 0.8333, 0.5, 0.2374], ["N", 0.0, 0.8333, 0.2374], ["N", 1.0, 0.3333, 0.2374], ["H", 0.3333, 1.0, 0.2594], ["H", 0.1667, 0.1667, 0.2594], ["H", 0.3333, 0.5, 0.2594], ["H", 0.5, 0.8333, 0.2594], ["H", 0.6667, 0.6667, 0.2594], ["H", 0.6667, 0.1667, 0.2594], ["H", 0.8333, 0.5, 0.2594], ["H", 0.0, 0.8333, 0.2594], ["H", 1.0, 0.3333, 0.2594], ["O", 0.4202, 0.7713, 0.903], ["Ta", 0.6711, 0.4479, 0.7732], ["O", 0.9673, 0.1204, 0.7022], ["O", 0.0023, 0.6918, 0.8369], ["O", 0.4715, 0.1839, 0.6888], ["O", 0.9731, 0.1608, 0.9167], ["O", 0.1965, 0.1387, 0.8066], ["O", 0.4644, 0.9794, 0.6421], ["O", 0.2855, 0.6584, 0.7372], ["O", 0.0464, 0.1937, 0.8571], ["O", 0.6404, 0.1586, 0.9113], ["Ta", 0.2558, 0.5919, 0.7717], ["O", 0.882, 0.3119, 0.8283], ["O", 0.1546, 0.3224, 0.9601], ["O", 0.6841, 0.5044, 0.684], ["Ta", 0.0849, 0.254, 0.7347], ["O", 0.1693, 0.8685, 0.643], ["O", 0.7117, 0.5861, 0.7472], ["O", 0.9668, 0.657, 0.69], ["Ta", 0.7498, 0.0291, 0.772], ["O", 0.835, 0.1475, 0.9626], ["O", 0.4063, 0.9191, 0.6927], ["O", 0.6029, 0.7948, 0.8288], ["Ta", 0.8375, 0.0166, 0.9386], ["O", 0.4338, 0.4207, 0.6963], ["O", 0.4714, 0.3408, 0.7804], ["Ta", 0.9923, 0.8179, 0.6699], ["Ta", 0.2334, 0.6365, 0.8796], ["O", 0.718, 0.0632, 0.8675], ["O", 0.4526, 0.942, 0.8553], ["Y", 0.6085, 0.1455, 0.7183], ["O", 0.3719, 0.0541, 0.8033], ["Ta", 0.8686, 0.1536, 0.8435], ["Ta", 0.9701, 0.5194, 0.8219], ["O", 0.8877, 0.8384, 0.844], ["Ta", 0.9567, 0.7519, 0.9397], ["O", 0.117, 0.8045, 0.9607], ["O", 0.3623, 0.1751, 0.6433], ["O", 0.1709, 0.0121, 0.8581], ["Ta", 0.0384, 0.8322, 0.8656], ["O", 0.3612, 0.2801, 0.8729], ["Y", 0.6492, 0.6482, 0.7088], ["O", 0.3642, 0.6938, 0.9594], ["Ta", 0.2147, 0.2064, 0.8434], ["O", 0.5269, 0.316, 0.9195], ["O", 0.6605, 0.6186, 0.8041], ["Ta", 0.459, 0.58, 0.826], ["O", 0.0864, 0.5214, 0.8548], ["O", 0.9548, 0.9571, 0.9578], ["O", 0.4763, 0.4737, 0.6415], ["Ta", 0.4522, 0.9511, 0.8141], ["O", 0.8527, 0.0356, 0.8136], ["O", 0.3655, 0.6948, 0.6446], ["O", 0.006, 0.4564, 0.9603], ["O", 0.0854, 0.573, 0.7913], ["Ta", 0.0492, 0.3583, 0.9333], ["Ta", 0.7604, 0.8055, 0.8131], ["O", 0.6712, 0.9149, 0.9141], ["O", 0.7089, 0.4457, 0.8839], ["Ta", 0.8435, 0.4751, 0.6703], ["O", 0.5094, 0.0214, 0.9628], ["O", 0.6799, 0.0027, 0.6883], ["O", 0.8393, 0.8336, 0.6885], ["O", 0.1636, 0.9601, 0.6898], ["O", 0.901, 0.1798, 0.7551], ["O", 0.6727, 0.3649, 0.6432], ["Ta", 0.7524, 0.3763, 0.9181], ["O", 0.7949, 0.329, 0.6946], ["O", 0.3592, 0.6389, 0.8512], ["O", 0.5562, 0.523, 0.8516], ["Ta", 0.4694, 0.1306, 0.9383], ["O", 0.4982, 0.7064, 0.6924], ["O", 0.7995, 0.4771, 0.8035], ["O", 0.6388, 0.0578, 0.802], ["O", 0.6152, 0.9828, 0.7458], ["Ta", 0.5424, 0.9717, 0.8923], ["O", 0.5073, 0.5632, 0.9618], ["O", 0.1533, 0.3951, 0.7649], ["O", 0.898, 0.3472, 0.9078], ["Ta", 0.5266, 0.4347, 0.8878], ["O", 0.1585, 0.7581, 0.8825], ["Ta", 0.8523, 0.0246, 0.671], ["O", 0.9585, 0.8325, 0.9026], ["O", 0.3509, 0.7843, 0.7963], ["O", 0.3904, 0.9969, 0.9088], ["O", 0.1576, 0.3888, 0.7082], ["O", 0.3018, 0.3929, 0.8295], ["Y", 0.3027, 0.4974, 0.6733], ["O", 0.8772, 0.6763, 0.6416], ["O", 0.6648, 0.8689, 0.6438], ["O", 0.6672, 0.8414, 0.9624], ["Ta", 0.5116, 0.7029, 0.9384], ["O", 0.8909, 0.5703, 0.9264], ["O", 0.6831, 0.3158, 0.7527], ["Ta", 0.3313, 0.011, 0.6692], ["O", 0.9688, 0.4763, 0.6433], ["O", 0.768, 0.8666, 0.7731], ["Ta", 0.5069, 0.358, 0.6675], ["O", 0.8082, 0.6823, 0.9644], ["O", 0.5187, 0.5797, 0.9073], ["Ta", 0.3283, 0.1596, 0.7721], ["O", 0.3348, 0.1406, 0.9606], ["O", 0.4079, 0.1006, 0.7465], ["O", 0.1881, 0.4992, 0.9092], ["O", 0.97, 0.9687, 0.6449], ["O", 0.1786, 0.3526, 0.6433], ["O", 0.4177, 0.5883, 0.7868], ["Ta", 0.5093, 0.8493, 0.6688], ["O", 0.1981, 0.1779, 0.747], ["O", 0.8663, 0.1512, 0.6437], ["O", 0.6761, 0.3137, 0.9579]]}, "definitions": "The barrier for holes is the channel's valence edge less the insulator's, and that for electrons is the insulator's conduction edge less the channel's. By our own rule, the glass's valence edge passes over one filled level for every 20 anions, which in oxides usually puts it 0.2 to 0.7 eV under the highest, and with nitrogen can put it further. Its conduction edge passes over up to as many empty levels that are spread over fewer than ten atoms.", "run_times": ["r²SCAN and HSE06 on the channel's crystal (4 atoms): 11 s on 16 vCPUs (Intel Xeon).", "melt, quench and vibrations of the glass with PET-MAD, 6 runs (102 atoms): 2,096 to 2,597 s each on 4 vCPUs (AMD EPYC).", "r²SCAN relaxation of the glass in the DFT code, 6 runs (102 atoms): 348 to 755 s each on 16 vCPUs (AMD EPYC).", "levels of the glass in the DFT code, once with HSE06 and twice with dielectric-dependent PBE0, 6 runs (102 atoms): 241 to 563 s each on 16 vCPUs (AMD EPYC).", "melt and quench of the insulator on the channel with PET-MAD, 10 runs (279 atoms): 862 to 1,894 s each on 16 vCPUs (AMD EPYC, Intel Xeon).", "r²SCAN relaxation of the stack in the DFT code, 10 runs (369 atoms): 432 to 1,360 s each on 16 vCPUs (AMD EPYC, Intel Xeon)."]}